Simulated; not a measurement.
{"material": "amorphous SiO₂/largely crystalline HfO₂ with an oxide layer of 50% Ga and 50% Li", "family": "dipole layers between amorphous silica and largely crystalline hafnia", "design": {"dopant": "Li", "codopant": "Ga", "share": 50}, "added_cations_1e14_per_cm2": {"Ga": 3.63, "Li": 3.63}, "method": "Learned potentials made this structure. NEP89 quenched the two films, and PET-MAD relaxed them, and then, with every mass set to 25 u, melted the middle of the stack at 5000 K, held it at 3200 K for 4.5 ps, cooled it to 1400 K in 9 ps and then to 100 K, and relaxed it. r²SCAN at 500 eV (PAW, Γ point, dipole correction) then relaxed it for up to 12 steps, towards 0.12 eV/Å. Atoms tagged 0 stayed where the potentials put them, and those tagged 2 moved as one body. The undoped stacks' and crystalline oxides' values were calculated beforehand in the DFT code, with the same PAW files. A threshold shift is the vacuum step of a blank, which is the same stack with a layer of HfO₂, less this stack's.", "check_against_measurements": "This method missed its check: for six elements, differences between mean shifts were 0.32 V off, where 0.25 was allowed and predicting no change gives 0.44. That supports a large change's direction, and not its size. The other quantities are unchecked. No measured shift was compared for Ga. No measured shift was compared for Li.", "limits": "There is no silicon channel, gate metal or fixed charge, and the layer was put at the interface by hand. The potentials have no explicit long-range electrostatics. PET-MAD's energies favour large dipoles more than r²SCAN's do, so it probably exaggerates differences between layers. The slab's free faces can set its gap. The melt's height is fixed by an assumed volume for each oxide, which the added thickness mostly repeats.", "note": "This is one small glass. Its step scatters from glass to glass by 0.6 to 1.2 V, depending on the layer, so only the mean of many is a prediction. A state's shares are as the DFT code divides it among the atoms, and another division would give other shares.", "zero_of_the_shifts": "The blank only adds HfO₂ to HfO₂, which should shift nothing, yet its vacuum step lies 0.26 ± 0.05 V from that of the stack with no layer, for an unknown cause. So the zero of these shifts is unsure by about that much, and those from the blank were mostly more negative than the measured ones.", "threshold_shift_of_all_cells_V": {"mean": -0.603, "standard_error": 0.082, "cells": 127, "mean_from_the_stack_with_no_layer": -0.336}, "left_out_of_the_mean_because": "the gap was under 0.2 eV", "r2SCAN": {"vacuum_step_hafnia_less_silica_eV": -0.597, "slab_gap_eV": 0.018, "highest_filled_state_shares": {"Si": 0.08, "O": 0.89, "Hf": 0.02, "Ga": 0.0, "Li": 0.0}, "lowest_empty_state_shares": {"Si": 0.23, "O": 0.75, "Hf": 0.01, "Ga": 0.0, "Li": 0.0}, "threshold_shift_V": -0.876, "largest_force_left_eV_per_angstrom": 0.551, "dopants": {"Ga": {"effective_coordination_number": 4.2, "oxygen_bond_angstrom": 1.874, "share_of_its_oxygens_on_Si": 0.13, "share_of_its_oxygens_on_Hf": 0.87}, "Li": {"effective_coordination_number": 3.3, "oxygen_bond_angstrom": 1.98, "share_of_its_oxygens_on_Si": 0.5, "share_of_its_oxygens_on_Hf": 0.71}}, "Si_O_Si_bridges": 42, "oxygens_on_one_Si": 10, "O_O_bonds": 0}, "structure_from_the_learned_potentials": {"cell_angstrom": [10.5, 10.5, 28.0], "elements": "Si Si O O O O O Si O O Si O O O Si O O O Si O O Si Si O O O O Si O O O O Si O Si O Si O Si O O O O O Si O Si Si Si O O Si Si O O O O O O Si O O O O O Si O Si Si O Si O O O O Hf O Hf Hf Hf O O O O O O Hf Hf Hf O O O Hf Hf Hf O O O O O Hf O O O O Hf Hf O O Hf O Hf O O O Hf Hf O O O Hf Hf O O Hf O Hf Hf O Hf O Hf O O O O O O O O O O O O O O Ga O Li O Ga O O O Li Ga O Li Ga Li", "tags": "0001110101000000110010010001101100011110110111111000000001011011000101102221221221121121121221121121222211112222121212121211112221221111111122221111111111111111", "positions_angstrom": [[7.484, 8.54, 6.27], [7.099, 0.85, 6.258], [1.597, 6.34, 5.928], [5.608, 9.86, 11.806], [5.97, 3.496, 11.956], [8.154, 9.496, 11.33], [4.735, 9.194, 8.936], [1.491, 8.018, 11.181], [6.748, 2.186, 5.392], [0.135, 8.856, 11.047], [2.865, 2.581, 6.395], [6.34, 3.605, 7.503], [8.898, 7.745, 6.316], [1.711, 3.65, 5.958], [1.023, 4.974, 6.569], [5.766, 0.5, 7.158], [3.672, 3.965, 13.108], [9.864, 6.011, 14.042], [5.43, 6.338, 6.033], [4.28, 2.982, 5.755], [7.488, 1.041, 12.356], [6.027, 9.98, 8.409], [9.657, 0.68, 8.089], [10.087, 4.634, 9.898], [5.428, 6.012, 7.648], [2.886, 7.628, 7.884], [1.308, 4.886, 8.171], [4.496, 2.896, 12.24], [1.31, 6.523, 10.512], [9.919, 5.189, 6.377], [6.655, 0.359, 9.625], [8.262, 3.177, 10.705], [6.574, 5.019, 8.285], [10.076, 2.051, 8.883], [5.82, 3.424, 5.962], [0.255, 2.461, 11.303], [6.936, 0.108, 11.205], [6.32, 10.291, 14.361], [2.403, 9.421, 13.675], [6.456, 7.503, 5.604], [4.618, 1.473, 12.998], [7.737, 5.399, 12.351], [7.07, 8.876, 7.818], [1.931, 8.101, 12.746], [7.194, 4.266, 11.271], [6.551, 4.956, 9.903], [8.272, 6.229, 13.786], [5.138, 10.455, 13.282], [9.215, 8.815, 10.25], [3.097, 2.569, 7.994], [2.08, 8.963, 5.798], [1.762, 10.338, 6.629], [2.645, 7.499, 6.28], [8.332, 1.097, 7.278], [2.472, 10.2, 8.072], [7.482, 9.965, 5.458], [10.321, 6.966, 8.328], [2.645, 8.728, 10.3], [4.007, 6.961, 5.59], [0.508, 5.807, 9.298], [4.008, 9.419, 13.799], [2.395, 1.121, 5.874], [9.4, 9.937, 9.074], [3.769, 2.649, 10.719], [0.201, 0.15, 6.958], [9.241, 6.435, 7.207], [7.943, 5.784, 7.898], [9.8, 3.056, 10.173], [3.154, 8.936, 8.806], [8.592, 7.397, 10.068], [3.553, 3.483, 9.322], [5.884, 4.93, 5.306], [5.459, 4.026, 20.678], [5.461, 7.527, 20.671], [7.986, 0.533, 20.872], [0.61, 1.682, 13.058], [7.983, 7.531, 20.869], [4.202, 0.526, 22.255], [5.221, 0.499, 18.514], [9.452, 4.029, 22.267], [2.732, 7.523, 20.862], [3.814, 7.578, 16.949], [4.105, 5.725, 18.754], [0.212, 0.539, 20.674], [9.338, 5.684, 18.857], [1.367, 5.831, 19.019], [4.204, 4.024, 22.26], [8.001, 5.759, 17.223], [2.547, 9.208, 17.294], [5.492, 2.278, 22.635], [1.766, 3.955, 17.357], [0.208, 4.027, 20.684], [9.452, 7.53, 22.256], [8.14, 9.859, 13.674], [10.479, 7.533, 18.571], [3.053, 2.272, 22.69], [4.097, 9.252, 18.827], [6.978, 3.858, 17.174], [0.244, 9.281, 22.618], [6.859, 0.607, 17.23], [1.62, 9.277, 21.151], [0.21, 7.525, 20.673], [2.736, 0.529, 20.864], [3.053, 9.274, 22.676], [9.731, 4.625, 16.653], [0.109, 4.05, 18.504], [5.337, 4.096, 18.447], [2.849, 2.434, 15.385], [8.302, 5.784, 22.689], [9.456, 0.53, 22.258], [5.463, 0.536, 20.676], [1.616, 2.276, 21.164], [8.003, 7.788, 13.371], [5.492, 9.277, 22.623], [6.538, 2.295, 19.144], [6.868, 5.779, 21.16], [2.507, 1.984, 17.22], [7.984, 4.03, 20.881], [1.113, 0.431, 17.14], [3.054, 5.779, 22.686], [5.199, 7.544, 18.547], [6.871, 9.281, 21.159], [1.773, 9.17, 15.146], [1.268, 7.434, 17.023], [7.878, 9.182, 17.272], [1.288, 2.204, 19.081], [4.201, 7.524, 22.25], [1.616, 5.774, 21.163], [8.305, 9.28, 22.687], [2.644, 5.855, 17.264], [0.242, 5.781, 22.635], [6.868, 2.28, 21.166], [4.165, 2.414, 18.392], [2.017, 0.305, 12.963], [6.597, 9.246, 19.022], [1.442, 9.092, 19.03], [6.641, 5.778, 18.946], [7.449, 5.798, 15.116], [9.067, 7.494, 17.118], [9.421, 2.21, 18.227], [8.304, 2.279, 22.694], [5.492, 5.778, 22.627], [0.244, 2.276, 22.637], [2.732, 4.025, 20.878], [3.787, 0.339, 17.017], [0.358, 3.114, 14.299], [7.69, 2.21, 17.68], [9.871, 0.364, 13.673], [0.065, 10.238, 15.504], [9.433, 9.579, 18.523], [0.189, 4.708, 15.06], [4.325, 4.817, 16.35], [6.547, 7.519, 17.017], [8.703, 9.73, 15.586], [1.057, 7.304, 14.896], [0.018, 0.645, 18.701], [1.945, 5.456, 15.211], [5.591, 6.401, 15.616], [3.286, 4.108, 14.887], [7.509, 7.283, 11.502]]}, "structure_after_r2SCAN": {"cell_angstrom": [10.5, 10.5, 28.0], "elements": "Si Si O O O O O Si O O Si O O O Si O O O Si O O Si Si O O O O Si O O O O Si O Si O Si O Si O O O O O Si O Si Si Si O O Si Si O O O O O O Si O O O O O Si O Si Si O Si O O O O Hf O Hf Hf Hf O O O O O O Hf Hf Hf O O O Hf Hf Hf O O O O O Hf O O O O Hf Hf O O Hf O Hf O O O Hf Hf O O O Hf Hf O O Hf O Hf Hf O Hf O Hf O O O O O O O O O O O O O O Ga O Li O Ga O O O Li Ga O Li Ga Li", "tags": "0001110101000000110010010001101100011110110111111000000001011011000101102221221221121121121221121121222211112222121212121211112221221111111122221111111111111111", "positions_angstrom": [[7.484, 8.54, 6.27], [7.099, 0.85, 6.258], [1.597, 6.34, 5.928], [5.516, 9.716, 11.721], [5.84, 3.299, 11.887], [8.125, 9.517, 11.29], [4.735, 9.194, 8.936], [1.447, 7.894, 11.089], [6.748, 2.186, 5.392], [0.038, 8.634, 10.973], [2.865, 2.581, 6.395], [6.34, 3.605, 7.503], [8.898, 7.745, 6.316], [1.711, 3.65, 5.958], [1.023, 4.974, 6.569], [5.766, 0.5, 7.158], [3.469, 3.712, 13.026], [9.469, 5.982, 13.993], [5.43, 6.338, 6.033], [4.28, 2.982, 5.755], [7.291, 0.964, 12.375], [6.027, 9.98, 8.409], [9.657, 0.68, 8.089], [10.048, 4.58, 9.901], [5.428, 6.012, 7.648], [2.886, 7.628, 7.884], [1.308, 4.886, 8.171], [4.376, 2.691, 12.199], [1.346, 6.403, 10.445], [9.919, 5.189, 6.377], [6.613, 0.385, 9.621], [8.221, 3.071, 10.694], [6.574, 5.019, 8.285], [10.076, 2.051, 8.883], [5.82, 3.424, 5.962], [0.26, 2.389, 11.35], [6.827, 0.035, 11.177], [6.09, 10.096, 14.277], [2.189, 9.185, 13.53], [6.456, 7.503, 5.604], [4.419, 1.262, 12.932], [7.539, 5.303, 12.205], [7.07, 8.876, 7.818], [1.842, 7.821, 12.644], [7.071, 4.092, 11.22], [6.444, 4.834, 9.876], [7.901, 6.142, 13.637], [4.93, 10.235, 13.189], [9.142, 8.804, 10.192], [3.097, 2.569, 7.994], [2.08, 8.963, 5.798], [1.762, 10.338, 6.629], [2.645, 7.499, 6.28], [8.332, 1.097, 7.278], [2.472, 10.2, 8.072], [7.482, 9.965, 5.458], [10.321, 6.966, 8.328], [2.585, 8.702, 10.277], [4.007, 6.961, 5.59], [0.464, 5.746, 9.283], [3.804, 9.189, 13.683], [2.395, 1.121, 5.874], [9.401, 9.94, 9.067], [3.734, 2.456, 10.641], [0.201, 0.15, 6.958], [9.241, 6.435, 7.207], [7.943, 5.784, 7.898], [9.793, 2.989, 10.226], [3.154, 8.936, 8.806], [8.353, 7.473, 9.923], [3.162, 3.359, 9.42], [5.884, 4.93, 5.306], [4.757, 3.591, 20.354], [4.759, 7.091, 20.347], [7.285, 0.097, 20.548], [0.487, 1.566, 13.184], [7.282, 7.096, 20.545], [3.5, 0.091, 21.931], [4.572, 0.101, 18.201], [8.75, 3.593, 21.943], [2.03, 7.088, 20.538], [3.224, 7.1, 16.602], [3.425, 5.316, 18.485], [-0.49, 0.104, 20.35], [8.615, 5.212, 18.544], [0.661, 5.391, 18.676], [3.502, 3.589, 21.936], [7.296, 5.38, 16.908], [1.971, 8.786, 17.017], [4.79, 1.843, 22.311], [1.052, 3.525, 16.99], [-0.494, 3.591, 20.36], [8.751, 7.094, 21.932], [7.939, 9.716, 13.611], [9.858, 7.146, 18.254], [2.351, 1.837, 22.366], [3.454, 8.84, 18.478], [6.333, 3.463, 16.842], [-0.458, 8.846, 22.294], [6.218, 0.189, 16.934], [0.919, 8.842, 20.827], [-0.492, 7.09, 20.349], [2.034, 0.094, 20.54], [2.352, 8.839, 22.352], [9.092, 4.309, 16.386], [-0.573, 3.593, 18.201], [4.643, 3.656, 18.118], [1.851, 2.045, 14.861], [7.601, 5.349, 22.364], [8.754, 0.095, 21.934], [4.761, 0.101, 20.352], [0.915, 1.841, 20.84], [7.647, 7.687, 13.18], [4.79, 8.842, 22.298], [5.855, 1.879, 18.792], [6.167, 5.344, 20.836], [1.831, 1.593, 16.928], [7.282, 3.594, 20.557], [0.51, 0.019, 16.88], [2.352, 5.344, 22.362], [4.568, 7.121, 18.236], [6.169, 8.846, 20.835], [1.446, 8.869, 14.929], [0.663, 7.042, 16.702], [7.268, 8.808, 17.007], [0.632, 1.781, 18.728], [3.499, 7.088, 21.926], [0.914, 5.338, 20.839], [7.603, 8.844, 22.363], [1.996, 5.426, 17.016], [-0.459, 5.346, 22.31], [6.166, 1.845, 20.842], [3.446, 1.983, 18.132], [1.762, 0.018, 12.781], [5.939, 8.827, 18.702], [0.78, 8.672, 18.708], [5.948, 5.376, 18.599], [6.926, 5.622, 14.811], [8.414, 7.091, 16.869], [8.758, 1.786, 17.891], [7.603, 1.844, 22.37], [4.79, 5.342, 22.303], [-0.458, 1.841, 22.313], [2.031, 3.59, 20.554], [3.147, -0.008, 16.673], [-0.621, 2.993, 13.936], [7.027, 1.813, 17.336], [9.706, 0.185, 13.622], [-0.281, 9.849, 15.298], [8.777, 9.154, 18.296], [-0.382, 4.484, 14.838], [3.628, 4.153, 16.22], [5.914, 7.17, 16.699], [8.387, 9.439, 15.489], [0.676, 6.988, 14.564], [-0.652, 0.212, 18.399], [1.434, 5.074, 14.909], [5.004, 6.527, 15.207], [2.702, 3.687, 14.662], [7.269, 7.105, 11.315]]}, "run_times": ["melt and quench of 2 cells with the learned potential PET-MAD, 64 runs (160 atoms): 3,092 to 6,317 s each on 4 vCPUs (AMD EPYC, Intel Xeon).", "r²SCAN relaxation, 128 runs (160 atoms): 94 to 675 s each on 16 vCPUs (AMD EPYC, Intel Xeon).", "HSE06 single point, 4 runs (160 atoms): 408 to 799 s each on 16 vCPUs (AMD EPYC, Intel Xeon)."]}